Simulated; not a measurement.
{"formula": "Mg2CrO2(BO3)", "space_group": "Pbam", "property": "altermagnetism and spin splitting", "method": {"name": "r²SCAN+U (U = 1 eV on Cr)", "program": "dft", "known_error": "Its classing of a given order agreed with a second analysis for all 137 antiferromagnets in our tests, so it is as sure as the calculated order and structure."}, "notes": ["The remaining notes are on the crystal's structure and ground state.", "In our tests on oxides, the gap in r²SCAN with a U missed measured ones by 0.5 eV on average, and was about as often too wide as too narrow.", "r²SCAN+U can choose the wrong magnetic order, or give one to a crystal that really has none."], "structure": {"cell": {"a": 9.244, "b": 12.16, "c": 2.989}, "sites": [["Mg", "2a", 0, 0, 0], ["Mg", "2d", 0, 0.5, 0.5], ["Mg", "4g", -0.0001, 0.2809, 0], ["Cr", "4h", 0.2407, 0.887, 0.5], ["B", "4h", 0.2299, 0.1401, 0.5], ["O", "4g", 0.1086, 0.8573, 0], ["O", "4g", 0.1194, 0.4237, 0], ["O", "4h", 0.1224, 0.6418, 0.5], ["O", "4h", 0.1517, 0.0423, 0.5], ["O", "4h", 0.1537, 0.2383, 0.5]], "relaxed_in": "r²SCAN+U (U = 1 eV on Cr)", "starting_structure": "a guess, made by putting other elements into another crystal's structure, and relaxing or resizing it with learned potentials"}, "values": {"is_altermagnet": false, "largest_spin_moment_within_a_sphere_μB": 2.41, "best_other_order_less_best_altermagnet_meV_per_magnetic_atom": -0.7}, "ground_state": {"method": "r²SCAN+U", "program": "dft", "energy_above_hull_meV_per_atom": 0, "magnetic_order": "antiferromagnetic"}, "notes_on_the_results": {"notes": ["In the calculated order, spins are opposed in all of the Cr–Cr pairs at 2.99 Å. The real crystal's pattern can be another.", "It isn't an altermagnet, since a translation takes one spin's atoms to the other's, which makes the two spins' bands the same at every k-point. Of the orders that were searched, the best altermagnet lies 0.7 meV per Cr higher. That compares the best order of each sort on the structure and k-points of the search's rougher runs, and so leaves out what each gains by relaxing."]}}